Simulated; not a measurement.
{"formula": "MnP2O6", "space_group": "C2/c", "property": "altermagnetism and spin splitting", "method": {"name": "r²SCAN+U (U = 1.7 eV on Mn)", "program": "dft", "known_error": "Its classing of a given order agreed with a second analysis for all 137 antiferromagnets in our tests, so it is as sure as the calculated order and structure."}, "notes": ["The remaining notes are on the crystal's structure and ground state.", "A crystal with this formula and space group has been made, but this one began from another, predicted structure, and needn't have the same arrangement of atoms.", "In our tests on oxides of divalent Mn or Ni, the gap in r²SCAN with a U was mostly too narrow, by up to 1.8 eV.", "r²SCAN+U can choose the wrong magnetic order, or give one to a crystal that really has none."], "values": {"is_altermagnet": false, "largest_spin_moment_within_a_sphere_μB": 4.21}, "structure": {"cell": {"a": 10.005, "b": 9.15, "c": 4.985, "beta": 106.95}, "sites": [["Mn", "4e", 0, 0.122, 0.25], ["P", "8f", 0.2146, 0.4128, 0.2371], ["O", "8f", 0.1293, 0.0707, 0.6691], ["O", "8f", 0.1508, 0.4964, 0.4551], ["O", "8f", 0.1531, 0.2643, 0.1956]], "relaxed_in": "r²SCAN+U (U = 1.7 eV on Mn)", "starting_structure": "a calculated one from the Alexandria database"}, "ground_state": {"method": "r²SCAN+U", "program": "dft", "energy_above_hull_meV_per_atom": 0, "magnetic_order": "antiferromagnetic"}, "notes_on_the_results": {"notes": ["In the calculated order, spins are parallel out to 4.98 Å, and opposed in all of the Mn–Mn pairs at 5.43 Å and in all at 6.63 Å. The real crystal's pattern can be another.", "It isn't an altermagnet, since a translation takes one spin's atoms to the other's, which makes the two spins' bands the same at every k-point. None of the orders that were searched is one."]}}